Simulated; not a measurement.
{"formula": "Bi2ZnB2O7", "space_group": "Pba2", "property": "relaxed structure and ground state", "method": {"name": "PBEsol", "program": "VASP 6.6.1", "in_general": "The crystal is relaxed with density functional theory in VASP, a plane-wave PAW code, using PBEsol, a GGA functional, with spin. DFT starts from a learned potential's guess (PET-MAD or PET-OMat) where that lies near the starting structure, and from the starting structure too where the guess goes far. A few collinear magnetic orders are tried wherever a moment survives, and the relaxation keeps the starting symmetry unless such an order lowers it. All this is at 0 K, for perfectly ordered crystals, without zero-point energy, spin–orbit coupling, a Hubbard U or long-range dispersion forces. VASP gives the energies, forces and stresses, and our own optimiser moves the atoms and the cell, with the stress corrected for the finite cutoff.", "caveats": ["Spin–orbit coupling, which is left out, may narrow this gap. In our tests on 266 insulators with bismuth, pooled over methods from PBE and r²SCAN to hybrids and G₀W₀, it took 0.45 eV off the gap in the median, and up to 1.7."]}, "values": {"volume_Å3_per_atom": 12.06, "density_g_per_cm3": 7.08, "formation_energy_eV_per_atom": -1.85, "band_gap_eV": 2.42, "least_direct_gap_eV": 2.6, "magnetic_order": "none"}, "structure": {"cell": {"a": 10.798, "b": 10.954, "c": 4.896}, "sites": [["Bi", "4c", 0.0137, 0.1854, 0], ["Bi", "4c", 0.1784, 0.5297, -0.0039], ["Zn", "4c", 0.2415, 0.2576, 0.5097], ["B", "4c", 0.0138, 0.6279, 0.4525], ["B", "4c", 0.1164, 0.979, 0.5006], ["O", "2a", 0, 0, 0.626], ["O", "2b", 0, 0.5, 0.3595], ["O", "4c", 0.0198, 0.6403, 0.7496], ["O", "4c", 0.0885, 0.2986, 0.328], ["O", "4c", 0.1288, 0.6746, 0.3094], ["O", "4c", 0.1349, 0.0196, 0.2421], ["O", "4c", 0.1978, 0.9135, 0.6526], ["O", "4c", 0.1994, 0.1715, 0.8391]], "relaxed_in": "PBEsol", "starting_structure": "a measured one from the Crystallography Open Database", "before_relaxation": {"space_group": "Pba2", "cell": {"a": 10.823, "b": 11.016, "c": 4.884}, "sites": [["Bi", "4c", 0.0155, 0.1881, 0], ["Bi", "4c", 0.1813, 0.5331, 0.002], ["Zn", "4c", 0.2403, 0.2593, 0.5101], ["B", "4c", 0.0143, 0.626, 0.4534], ["B", "4c", 0.1162, 0.9792, 0.4934], ["O", "2a", 0, 0, 0.6204], ["O", "2b", 0, 0.5, 0.3654], ["O", "4c", 0.0214, 0.6423, 0.7556], ["O", "4c", 0.0863, 0.3003, 0.3263], ["O", "4c", 0.1303, 0.672, 0.3135], ["O", "4c", 0.1362, 0.0229, 0.2442], ["O", "4c", 0.1957, 0.912, 0.6478], ["O", "4c", 0.1997, 0.1749, 0.8457]]}}, "measured": ["Measured at an unlisted temperature: a = 10.823 Å, b = 11.016 Å and c = 4.884 Å (Li et al., Crystal Growth & Design, 2009; COD 4509555). The relaxed volume is 0.6% smaller. In the measured cell, the relaxed fractional coordinates put every atom within 0.06 Å of its measured place."], "notes_on_the_results": {"notes": ["Relaxed Bi₂ZnB₂O₇: space group Pba2, 48 atoms in the primitive cell, 12.06 Å³ per atom, 7.08 g/cm³", "Neighbours: Bi1 has 8 O at 2.16 to 3.05 Å [2 more O at 3.61 to 3.68 Å]. Bi2 has 6 O at 2.18 to 2.64 Å [2 more O at 3.08 to 3.16 Å]. Zn has 4 O at 1.92 to 1.96 Å [ZnO₄ tetrahedron, angles 102 to 120°]. B1 has 4 O at 1.46 to 1.51 Å. B2 has 3 O (2 at 1.36 and 1 at 1.42 Å). O1 and O2 have 2 B at 1.42 to 1.48 Å (129 to 144° apart) and 2 Bi at 2.64 to 2.74 Å. O3 has 1 B at 1.46 Å and 2 Bi at 2.30 and 2.42 Å. O4 has 1 B at 1.50 Å, 1 Zn at 1.93 Å (B–O–Zn 125°) and 1 Bi at 2.18 Å. O5 has 1 B at 1.51 Å, 1 Zn at 1.94 Å (B–O–Zn 121°) and 2 Bi at 2.27 and 2.65 Å. O6 has 1 B at 1.36 Å and 3 Bi (1 at 2.35, 1 at 2.53 and 1 at 3.00 Å). O7 has 1 B at 1.36 Å, 1 Zn at 1.96 Å (B–O–Zn 119°) and 1 Bi at 2.50 Å. O8 has 1 Zn at 1.92 Å and 2 Bi at 2.16 and 2.18 Å. The shortest Bi–B distance is 3.03 Å, Bi–Zn 3.53 Å and Bi–Bi 3.74 Å.", "Formation energy: −1.850 eV per atom, from rhombohedral Bi (space group R-3m), hcp Zn (space group P6_3/mmc), α-rhombohedral B (space group R-3m) and O₂ molecules.", "Magnetism: no moments survive from a start with parallel spins.", "Band gap (PBEsol): 2.42 eV, indirect, from a point near k = (0.17, 0, 0) to the zone-boundary point k = (0, 0, 0.5). The least direct gap is 2.60 eV, at the zone-boundary point k = (0, 0, 0.5). Spin–orbit coupling, which is left out, may narrow this gap. In our tests on 266 insulators with bismuth, pooled over methods from PBE and r²SCAN to hybrids and G₀W₀, it took 0.45 eV off the gap in the median, and up to 1.7. Here k is in the reciprocal axes of the conventional cell."]}, "run_times": {"this_calculation": ["The learned potential PET-MAD, first guess at the structure, which DFT may not use (48 atoms): 22 s on 4 vCPUs (AMD EPYC).", "VASP, PBEsol single point, 2 runs (48 atoms): 4.0 min (8 k-points, spin-polarised, light settings) and 4.3 min (32 k-points) on 32 vCPUs.", "The learned potential PET-OMat, finite-difference Hessian to precondition DFT's relaxation (48 atoms): 18 s on 4 vCPUs (AMD EPYC).", "VASP, PBEsol relaxation (48 atoms, 8 k-points, 4 steps): 9.3 min on 32 vCPUs (Intel Xeon).", "VASP, PBEsol single point with band energies (48 atoms, 24 k-points, bands at 77 k-points): 24 min on 32 vCPUs (AMD EPYC).", "Together these used 22 vCPU-hours."]}}